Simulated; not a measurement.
{"formula": "Sr4LaFe4CrO15", "space_group": "Cm", "property": "band gap and magnetic moments under pressure", "method": {"name": "r²SCAN+U (U = 2.5 eV on Fe and 1 eV on Cr), from cells of slightly less and more volume with the shape and atoms relaxed, at 0 K", "program": "dft", "known_error": "In our tests of r²SCAN on nine mostly stiff crystals without moments, the gap's dE/d ln V was on average 1.0 eV from the measured one and its dE/dP 7 meV per GPa, though a soft crystal's error per GPa can be many times that, and those tests say nothing of a magnet's slopes."}, "notes": ["The remaining notes are on the crystal's structure and ground state.", "In our tests on oxides, the gap in r²SCAN with a U missed measured ones by 0.5 eV on average, and was about as often too wide as too narrow.", "r²SCAN+U can choose the wrong magnetic order, or give one to a crystal that really has none."], "caution": "Some of these results are doubtful; see the notes after them.", "values": {"gap_slope_with_pressure_meV_per_GPa": null, "gap_slope_with_log_volume_eV": null, "least_direct_gap_slope_with_log_volume_eV": null, "log_moment_slope_with_log_volume": 0.16, "hydrostatic_bulk_modulus_GPa": 155}, "structure": {"cell": {"a": 16.585, "b": 5.449, "c": 6.728, "beta": 106.21}, "sites": [["Sr", "2a", 0, 0, 0], ["Sr", "2a", 0.1975, 0, 0.8058], ["Sr", "2a", 0.394, 0, 0.5891], ["Sr", "2a", 0.6001, 0, 0.4133], ["La", "2a", 0.7965, 0, 0.2042], ["Fe", "2a", -0.0029, 0, 0.5104], ["Fe", "2a", 0.1938, 0, 0.3029], ["Fe", "2a", 0.6001, 0, 0.8945], ["Fe", "2a", 0.7972, 0, 0.7045], ["Cr", "2a", 0.4066, 0, 0.094], ["O", "2a", 0.0943, 0, 0.3943], ["O", "2a", 0.2876, 0, 0.2069], ["O", "2a", 0.4938, 0, 0.016], ["O", "2a", 0.7022, 0, 0.8186], ["O", "2a", 0.8927, 0, 0.5993], ["O", "4b", 0.045, 0.2523, 0.7066], ["O", "4b", 0.1461, 0.25, 0.1122], ["O", "4b", 0.2432, 0.2477, 0.4983], ["O", "4b", 0.346, 0.2404, 0.9189], ["O", "4b", 0.4358, 0.2421, 0.2948]], "relaxed_in": "r²SCAN+U (U = 2.5 eV on Fe and 1 eV on Cr)", "starting_structure": "a calculated one from the Materials Project"}, "ground_state": {"method": "r²SCAN+U", "program": "dft", "energy_above_hull_meV_per_atom": 44, "band_gap_eV": 0.64, "magnetic_order": "antiferromagnetic"}, "notes_on_the_results": {"notes": ["With 2% less and more volume (steps of 0.02 in ln V), and the shape and atoms relaxed, in the same magnetic order, the pressure changes by +3.26 and −2.93 GPa, which is a bulk modulus of 155 GPa. Each 1% of volume changes a by 0.41%, b by 0.28% and c by 0.34%, and the angles too.", "The r²SCAN+U gap changes by +42 meV when squeezed and by −54 meV when stretched. Those make no single slope. The squeezed side alone gives a dE/d ln V of −2.08 eV and the stretched side −2.70, and neither counts as a result.", "The least direct gap is given no slope, since the cell folds the bands of a smaller one.", "The integral of the spin density's size, which is 0.75 μB per atom, changes by −0.32% when squeezed and by +0.31% when stretched, so d ln m/d ln V is 0.16."]}, "run_times": {"this_property": ["r²SCAN+U relaxation in a fixed cell, 7 runs (50 atoms, 81 k-points, spin-polarised): from 4.9 min (5 steps) to 8.3 min (6 steps) on 16 vCPUs (Intel Xeon), summing to 43 min.", "r²SCAN+U single point with band energies, 3 runs (50 atoms, 81 k-points, bands at 29 k-points, spin-polarised): 2.8 to 3.0 min each on 16 vCPUs (Intel Xeon), summing to 8.6 min.", "Together these used 14 vCPU-hours."]}}